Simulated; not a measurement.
{"formula": "CoGa2Se4", "space_group": "I-4", "property": "lattice thermal conductivity", "of": {"temperature_K": 300}, "method": {"name": "the phonons' Boltzmann equation with three-phonon, four-phonon and isotope scattering but none by spins, and wave-like tunnelling between branches, on forces from r²SCAN", "program": "The DFT code, phono3py 4.13 and FourPhonon 1.3, with our own scripts for the force constants", "known_error": "In our test of r²SCAN near 300 K on 44 crystals that are bonded in three dimensions, it lay typically 13% above single crystals' measured values and 50% above polycrystals', and one in ten was off by a factor of 2. None of those was a metal or a magnet, or held hydrogen."}, "notes": ["The crystal is taken as perfectly ordered, and any mixing of its elements on one kind of site, as in a solid solution, would usually lower the conductivity, and greatly if their masses differ widely.", "The conductivity is a mean over directions, for the perfect lattice as it is at 0 K, whether or not that survives to this temperature.", "The force constants were fitted to the forces in 100 randomly displaced supercells, with Born charges found by perturbation theory with PBEsol+U, on the crystal as relaxed in that, with a U of 3.32 eV on Co.", "The strongest bonds set the cubic forces' share, which says little of a loosely held atom.", "The carriers' medians are weighted by the heat that each mode carries, and that of the free path needn't be the product of the other two. These medians follow whichever modes still carry the heat, so more scattering can raise them.", "Branches are counted from the lowest at each wavevector.", "The phonons' mesh has 1,694 wavevectors, and a listed mode's share of the heat is that of all its equivalent wavevectors together. The modes nearest Γ also stand for the longer waves that the mesh misses, so their shares, and those of the lowest frequencies, depend on the mesh.", "Tunnelling between branches is in the conductivity, and is left out of the shares of the heat and of the medians.", "The grains' walls are taken to scatter every phonon. The values by axis within one grain include tunnelling.", "An element's sites are numbered in the order in which the structure lists them.", "The heat capacity and the diffusivity too are the vibrations' alone.", "Wavevectors q are in the reciprocal axes of the conventional cell.", "The remaining notes are on the crystal's structure and ground state.", "r²SCAN can choose the wrong magnetic order, or give one to a crystal that really has none."], "caution": "The crystal's structure or ground state is in some doubt; see the notes after the results.", "values": {"conductivity_W_per_m_K": 9.7, "conductivity_by_axis_W_per_m_K": {"a": 8.9, "b": 8.9, "c": 12}, "isotopically_pure_conductivity_W_per_m_K": 10, "conductivity_in_100_nm_grains_W_per_m_K": 4.7, "conductivity_by_axis_within_one_100_nm_grain_W_per_m_K": {"a": 4.3, "b": 4.3, "c": 5.5}, "frequency_below_which_heat_is_carried_in_100_nm_grains_cm-1": {"50%": 53, "90%": 97}, "percent_of_heat_by_the_lowest_three_branches_in_100_nm_grains": 75, "lattice_thermal_diffusivity_mm2_per_s": 6.0, "isochoric_heat_capacity_MJ_per_m3_K": 1.63, "heat_carriers": {"median_free_path_nm": 110, "median_speed_km_per_s": 2.1, "median_lifetime_ps": 52, "percent_of_heat_capacity_that_carries_half_the_heat": 1.5}, "frequency_below_which_heat_is_carried_cm-1": {"50%": 41, "90%": 82}, "percent_of_heat_by_frequency_cm-1": {"0 to 20": 16, "20 to 30": 13, "30 to 40": 18, "40 to 50": 19, "50 to 60": 13, "60 to 70": 6, "70 to 80": 4, "80 to 90": 3, "90 to 100": 3, "over 100": 4}, "percent_of_heat_by_branch": {"1": 36, "2": 26, "3": 24, "4": 3, "5": 2, "6": 3, "7 to 21": 6}, "modes_that_carry_the_most_heat": [{"branch": 3, "at": "q = (1/11, 0, 1/7)", "equivalent_wavevectors": 8, "frequency_cm-1": 28, "speed_km_per_s": 3.9, "lifetime_ps": 98, "percent_of_heat": 2.9}, {"branch": 3, "at": "q = (1/11, 0, 0)", "equivalent_wavevectors": 4, "frequency_cm-1": 19, "speed_km_per_s": 3.4, "lifetime_ps": 190, "percent_of_heat": 2.7}, {"branch": 1, "at": "q = (1/11, 0, 1/7)", "equivalent_wavevectors": 8, "frequency_cm-1": 13, "speed_km_per_s": 1.9, "lifetime_ps": 340, "percent_of_heat": 2.2}, {"branch": 2, "at": "q = (1/11, 0, 0)", "equivalent_wavevectors": 4, "frequency_cm-1": 15, "speed_km_per_s": 2.6, "lifetime_ps": 200, "percent_of_heat": 1.7}, {"branch": 3, "at": "q = (0, 0, 1/7)", "equivalent_wavevectors": 2, "frequency_cm-1": 16, "speed_km_per_s": 3.7, "lifetime_ps": 280, "percent_of_heat": 1.7}, {"branch": 1, "at": "q = (1/11, 0, 0)", "equivalent_wavevectors": 4, "frequency_cm-1": 14, "speed_km_per_s": 2.6, "lifetime_ps": 200, "percent_of_heat": 1.6}, {"branch": 3, "at": "q = (1/11, 1/11, 1/7)", "equivalent_wavevectors": 8, "frequency_cm-1": 37, "speed_km_per_s": 3.9, "lifetime_ps": 52, "percent_of_heat": 1.4}, {"branch": 2, "at": "q = (1/11, 0, 1/7)", "equivalent_wavevectors": 8, "frequency_cm-1": 19, "speed_km_per_s": 2.7, "lifetime_ps": 94, "percent_of_heat": 1.3}], "heat_capacity_weighted_anharmonic_linewidth_percent_of_frequency": 0.6, "cubic_forces_at_classical_thermal_displacements_percent_of_harmonic": 18, "four_phonon_percent_of_heat_carrying_phonons_scattering": 7, "tunnelling_percent_of_conductivity": 1}, "structure": {"cell": {"a": 5.534, "c": 10.927}, "sites": [["Co", "2a", 0, 0, 0], ["Ga", "2b", 0, 0, 0.5], ["Ga", "2c", 0, 0.5, 0.25], ["Se", "8g", 0.2387, 0.2596, 0.8698]], "relaxed_in": "r²SCAN", "starting_structure": "a calculated one from the Alexandria database"}, "ground_state": {"method": "r²SCAN", "program": "dft", "energy_above_hull_meV_per_atom": 0, "magnetic_order": "antiferromagnetic"}, "notes_on_the_results": {"notes": ["The forces are those of the antiferromagnetic state that was calculated, at 0 K. Its spins then have less symmetry than the crystal, so the fit averages the force constants over their domains, and misses the harmonic forces by 1.0%. Heat that the spins carry is left out, and so is their scattering of phonons. That scattering would lower the lattice's part, above all where the spins are disordered. In our test at 300 K, MnF₂, MnO and MnTe, and NiO and Fe₂O₃ with a U, came out at 0.7 to 1.4 times their measured conductivities, but Cr₂O₃ at 3.4 times.", "The conductivity would be 7% higher without four-phonon scattering, and 1% lower in the relaxation-time approximation.", "Our own correction for the longest sound waves, which phono3py's mesh samples poorly, gives 9% of the conductivity.", "By the fitted force constants, the lowest optical mode at Γ is 88 cm⁻¹, moving the atoms mostly perpendicular to c, with 68% of its kinetic energy on Se, 22% on Ga (11% on Ga1 and 10% on Ga2) and 11% on Co; and the lowest mode of the waves that double the cell, at q = (1/2, 1/2, 0), is 50 cm⁻¹, with 56% of its kinetic energy on Se, 34% on Ga (21% on Ga2 and 13% on Ga1) and 10% on Co. A mode can be low because its atoms are heavy, so these shares needn't show which atom is held most loosely.", "A separate calculation of its harmonic spectrum, by frozen waves, found no imaginary mode at its own wavevectors.", "The remaining notes are on the crystal's structure and ground state.", "Without a U, the gap in r²SCAN of a compound with moments on an open d shell can be several times too narrow."]}, "run_times": {"this_property": ["Drawing of randomly displaced supercells: 2 s on 4 vCPUs (AMD EPYC).", "r²SCAN single point, 104 runs (spin-polarised): from 18 s (42 atoms, 2×2×2 k-mesh) to 1.9 min (70 atoms, 2×2×2 k-mesh) on 16 vCPUs (AMD EPYC), summing to 82 min.", "PBEsol+U single point, 4 runs (14 atoms, spin-polarised): from 15 s (18 k-points, light settings) to 27 s (32 k-points) on 4 vCPUs (AMD EPYC), summing to 83 s.", "PBEsol+U single point (14 atoms, 126 k-points, spin-polarised): 26 s on 16 vCPUs (AMD EPYC).", "PBEsol+U search for the lowest filling of the orbitals, 2 runs (14 atoms, 12 k-points, spin-polarised, light settings): 27 to 30 s each on 4 vCPUs (AMD EPYC).", "PBEsol+U relaxation (14 atoms, 32 k-points, spin-polarised, 5 steps): 19 s on 16 vCPUs (AMD EPYC).", "PBEsol+U single point with band energies, 2 runs (14 atoms, 126 k-points, spin-polarised): 30 s (bands at 30 k-points) and 77 s (bands at 132 k-points) on 16 vCPUs (AMD EPYC).", "PBEsol+U DFPT permittivity and Born charges with their ground state (14 atoms, 80 k-points, further k-points of its own for the field's response, spin-polarised): 3.1 min on 16 vCPUs (AMD EPYC).", "phono3py and FourPhonon, phonon Boltzmann transport with three-phonon scattering and randomly sampled four-phonon processes, after a fit of force constants to given forces (7 atoms, 1,694 three-phonon q-points): 6.5 min on 16 vCPUs (AMD EPYC).", "Together these used 25 vCPU-hours."]}}